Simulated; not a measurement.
{"formula": "Pa2VO6", "space_group": "Pnnm", "property": "magnetic ground state among collinear orders", "method": {"name": "r²SCAN", "program": "dft", "known_error": "On insulators without a U in our tests, it told rightly whether a magnet has a net moment or is an antiferromagnet in 124 of 135, missed measured ordered moments by 0.4 μB on average, and gave an order to 9 of 22 that really have none. Its competing phases and elements may have used any of our builds. Put on one zero, their energies agreed within 0.13 meV per atom in nine of ten, but about one magnetic run in fifty ended in another state."}, "notes": ["The moments are spins alone, and a site's is that within a sphere whose radius is about 0.4 of its atom's shortest bond.", "The values with spin–orbit coupling rest on a further run, with no atom moved and the spins started along c. All the others leave it out.", "Few compounds of Pa have been made, so a missing competing phase is likelier than usual."], "caution": "Some of these results are doubtful; see the notes after them.", "values": {"magnetic_order": "ferromagnetic", "kind_of_order_is_decided_in_this_method": true, "net_moment_μB_per_formula_unit": 3.0, "magnetisation_T": 0.26, "site_moments_μB": {"Pa": 0.16, "V": 1.94}, "with_spin_orbit": {"sizes_of_spin_moments_μB": {"Pa": 0.14, "V": 1.95}, "net_spin_moment_μB_per_formula_unit": 2.97}, "without_it_on_the_same_k_points": {"sizes_of_spin_moments_μB": {"Pa": 0.16, "V": 1.94}, "net_spin_moment_μB_per_formula_unit": 3.0}, "list_of_orders": [{"order": "parallel spins", "energy_meV_per_magnetic_atom": 0}, {"order": "spins opposed in none of the V–V pairs at 5.39 Å, all at 5.52 Å and half at 5.95 Å", "energy_meV_per_magnetic_atom": 1.1}, {"order": "spins opposed in all of the V–V pairs at 5.39 Å, all at 5.52 Å and half at 5.95 Å", "energy_meV_per_magnetic_atom": 1.8}, {"order": "spins opposed in none of the V–V pairs at 5.39 Å, none at 5.52 Å and half at 5.95 Å", "energy_meV_per_magnetic_atom": 3.4}]}, "structure": {"cell": {"a": 5.386, "b": 5.522, "c": 9.074}, "sites": [["Pa", "4e", 0, 0, 0.1943], ["V", "2c", 0, 0.5, 0], ["O", "4g", 0.1773, 0.1664, 0], ["O", "8h", 0.2157, 0.6591, 0.1666]], "relaxed_in": "r²SCAN", "starting_structure": "a calculated one from the Alexandria database"}, "ground_state": {"method": "r²SCAN", "program": "dft", "energy_above_hull_meV_per_atom": 80}, "notes_on_the_results": {"notes": ["By their coarse meshes of k-points, the list's energies can be several meV off.", "The crystal lies 80 meV per atom above another structure of this formula, one from our own calculations in space group C2/c.", "This is the lowest state found from seven collinear starts. The list's distances and energies, per V, are from rougher runs with fewer k-points, on the structure relaxed from parallel spins. With the full k-points, and relaxed only where that promised a gain, the best other state of short period (spins opposed in all of the pairs at 5.39 Å, all at 5.52 Å and half at 5.95 Å) lies 1.8 meV per V higher. An order that turns over less often, as with two layers up and two down, or unevenly, as with one spin in four, lies closer to parallel spins, at +1.2 meV per V with the full k-points, but isn't counted as the best other state. The list leaves out further states, from +4.0 up.", "Without a U, the gap in r²SCAN of a compound with moments on an open d shell can be several times too narrow."]}}